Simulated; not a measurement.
{"formula": "ClO2F", "space_group": "Cc", "property": "relaxed structure and formation energy", "method": {"name": "r²SCAN+rVV10", "program": "dft", "known_error": "On crystals of molecules or chains in our tests, it missed measured formation enthalpies by 0.07 eV per atom and volumes by 3% on average. Its competing phases and elements may have used any of our builds. Put on one zero, their energies agreed within 0.13 meV per atom in nine of ten, but about one magnetic run in fifty ended in another state."}, "notes": ["A learned potential took the relaxation's first steps, and DFT finished it. No distortion of lower symmetry was looked for, except any that an order of spins or orbitals brings, so the crystal may be unstable against one.", "The hull is built from a list of measured and predicted phases of these elements, in the same method. Most of those were relaxed by a learned potential and then loosely by DFT, which in a few left the potential's cell as it was.", "The cohesive energy is relative to free atoms, and not to free molecules.", "A label such as O1 counts that element's sites, in the structure's order.", "The formation energy is relative to Cl₂ molecules, O₂ molecules and F₂ molecules.", "In a crystal of molecules, the gap in r²SCAN+rVV10 was typically 35 to 45% narrower than by G₀W₀ in our tests."], "structure": {"cell": {"a": 8.614, "b": 4.956, "c": 6.452, "beta": 117.25}, "sites": [["Cl", "4a", 0, 0.2408, 0], ["O", "4a", 0.0195, 0.0229, 0.5988], ["O", "4a", 0.1526, 0.4058, 0.1058], ["F", "4a", 0.3657, 0.1056, 0.6032]], "relaxed_in": "r²SCAN+rVV10", "before_relaxation": {"source": "a calculated one from the Alexandria database", "space_group": "Cc", "cell": {"a": 9.152, "b": 5.211, "c": 6.808, "beta": 117.66}, "sites": [["Cl", "4a", 0, 0.2388, 0], ["O", "4a", 0.0138, 0.0132, 0.5937], ["O", "4a", 0.1499, 0.3865, 0.0959], ["F", "4a", 0.3786, 0.0989, 0.6047]]}}, "values": {"formation_energy_eV_per_atom": -0.312, "energy_above_hull_meV_per_atom": 6, "cohesive_energy_eV_per_atom": 2.29, "band_gap_eV": 4.02, "gap_is_direct": true, "least_direct_gap_eV": 4.02, "density_g_per_cm3": 2.35, "volume_Å3_per_atom": 15.3, "magnetic_order": "none", "dimensions_of_bonding": 0, "is_polar": true, "nearest_neighbours_Å": {"Cl–O": 1.43, "Cl–F": 1.75}, "neighbours": {"Cl": "2 O at 1.43 Å (115° apart) and 1 F at 1.75 Å", "O1": "1 Cl at 1.43 Å", "O2": "1 Cl at 1.43 Å", "F": "1 Cl at 1.75 Å"}, "lowest_mixture_of_other_formulas": [{"formula": "O2", "space_group": "C2/m", "share_of_atoms": 0.5, "formation_energy_eV_per_atom": -0.068, "structure_is_from": "the Materials Project"}, {"formula": "ClF3", "space_group": "Pnma", "share_of_atoms": 0.333, "formation_energy_eV_per_atom": -0.734, "structure_is_from": "the Materials Project"}, {"formula": "Cl2", "space_group": "Cmce", "share_of_atoms": 0.167, "formation_energy_eV_per_atom": -0.207, "structure_is_from": "the Materials Project"}], "energy_above_that_mixture_meV_per_atom": 1}, "notes_on_the_results": {"notes": ["The strongest bonds, judged by their lengths, form separate ClO₂F groups, and the shortest contact between those is Cl–O at 2.88 Å.", "The crystal lies 6 meV per atom above another structure of this formula, one from our own calculations in space group P2_12_12_1. That structure has a formation energy of −0.319 eV per atom and 14.9 Å³ per atom, and is listed with 16 atoms in its primitive cell. It is made of separate ClO₂F molecules with the same bonds as the crystal's. On its own mesh of k-points, that structure's gap is 4.0 eV in r²SCAN+rVV10.", "No moments survive from a start with parallel spins.", "The band gap is direct, at Γ."]}, "run_times": {"relaxation_and_ground_state": ["The learned potential PET-MAD, first guess at the structure, which DFT may not use (8 atoms): 18 s on 4 vCPUs (AMD EPYC).", "r²SCAN+rVV10 single point (8 atoms, 72 k-points, spin-polarised): 14 s on 4 vCPUs (Intel Xeon).", "r²SCAN+rVV10 relaxation (8 atoms, 72 k-points, 13 steps): 32 s on 4 vCPUs (Intel Xeon).", "r²SCAN+rVV10 relaxation (8 atoms, 320 k-points, 2 steps): 8 s on 16 vCPUs (Intel Xeon).", "r²SCAN+rVV10 single point with band energies (8 atoms, 72 k-points, bands at 168 k-points): 7 s on 16 vCPUs (Intel Xeon).", "r²SCAN+rVV10 single point with band energies (8 atoms, 72 k-points, bands at 5 k-points): 8 s on 4 vCPUs (Intel Xeon).", "Together these used 8.8 vCPU-minutes."]}}